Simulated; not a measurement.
{"material": "amorphous SiO₂/largely crystalline HfO₂ with an oxide layer of 50% La and 50% Li", "family": "dipole layers between amorphous silica and largely crystalline hafnia", "design": {"dopant": "La", "codopant": "Li", "share": 50}, "added_cations_1e14_per_cm2": {"La": 3.63, "Li": 3.63}, "method": "Learned potentials made this structure. NEP89 quenched the two films, and PET-MAD relaxed them, and then, with every mass set to 25 u, melted the middle of the stack at 5000 K, held it at 3200 K for 4.5 ps, cooled it to 1400 K in 9 ps and then to 100 K, and relaxed it. r²SCAN at 500 eV (PAW, Γ point, dipole correction) then relaxed it for up to 12 steps, towards 0.12 eV/Å. Atoms tagged 0 stayed where the potentials put them, and those tagged 2 moved as one body. The undoped stacks' and crystalline oxides' values were calculated beforehand in the DFT code, with the same PAW files. A threshold shift is the vacuum step of a blank, which is the same stack with a layer of HfO₂, less this stack's.", "check_against_measurements": "This method missed its check: for six elements, differences between mean shifts were 0.32 V off, where 0.25 was allowed and predicting no change gives 0.44. That supports a large change's direction, and not its size. The other quantities are unchecked. No measured shift was compared for Li.", "limits": "There is no silicon channel, gate metal or fixed charge, and the layer was put at the interface by hand. The potentials have no explicit long-range electrostatics. PET-MAD's energies favour large dipoles more than r²SCAN's do, so it probably exaggerates differences between layers. The slab's free faces can set its gap. The melt's height is fixed by an assumed volume for each oxide, which the added thickness mostly repeats.", "note": "This is one small glass. Its step scatters from glass to glass by 0.6 to 1.2 V, depending on the layer, so only the mean of many is a prediction. A state's shares are as the DFT code divides it among the atoms, and another division would give other shares.", "zero_of_the_shifts": "The blank only adds HfO₂ to HfO₂, which should shift nothing, yet its vacuum step lies 0.26 ± 0.05 V from that of the stack with no layer, for an unknown cause. So the zero of these shifts is unsure by about that much, and those from the blank were mostly more negative than the measured ones.", "threshold_shift_of_all_cells_V": {"mean": -0.989, "standard_error": 0.079, "cells": 128, "mean_from_the_stack_with_no_layer": -0.724}, "r2SCAN": {"vacuum_step_hafnia_less_silica_eV": -0.878, "slab_gap_eV": 4.215, "highest_filled_state_shares": {"Si": 0.0, "O": 0.94, "Hf": 0.03, "La": 0.02, "Li": 0.0}, "lowest_empty_state_shares": {"Si": 0.01, "O": 0.35, "Hf": 0.32, "La": 0.31, "Li": 0.01}, "threshold_shift_V": -1.524, "largest_force_left_eV_per_angstrom": 0.112, "dopants": {"La": {"effective_coordination_number": 5.09, "oxygen_bond_angstrom": 2.385, "share_of_its_oxygens_on_Si": 0.53, "share_of_its_oxygens_on_Hf": 0.59}, "Li": {"effective_coordination_number": 2.78, "oxygen_bond_angstrom": 1.987, "share_of_its_oxygens_on_Si": 0.6, "share_of_its_oxygens_on_Hf": 0.4}}, "Si_O_Si_bridges": 40, "oxygens_on_one_Si": 16, "O_O_bonds": 0}, "structure_from_the_learned_potentials": {"cell_angstrom": [10.5, 10.5, 28.0], "elements": "Si O O O O O Si Si Si O O Si O O O O Si O Si O O Si Si O O O Si O O Si O O Si Si O Si O Si O O Si Si Si O O O O O Si O O O O O O O O O Si O O O Si O Si O Si O O O Si O Hf Hf Hf O O O O O O O O O O O O Hf Hf Hf O O Hf Hf Hf O Hf Hf O Hf Hf O O O O O Hf O O O Hf Hf O Hf O O O Hf O Hf O O O O O O O O Hf O O O O O O Hf Hf Hf O Hf O O O O O O La Li O O Li Li La O Li La O O La O", "tags": "1110001011101001010110000001010001111000110010010101001010110110100101012222112221122111111211222121212111221111211122122111122222122121222111221111111111111111", "positions_angstrom": [[8.313, 4.272, 10.954], [9.022, 5.062, 9.664], [4.174, 10.248, 9.504], [1.648, 9.165, 5.414], [3.771, 7.743, 5.036], [7.476, 1.032, 5.677], [9.397, 1.954, 12.702], [8.667, 5.42, 8.09], [2.17, 5.386, 13.194], [1.957, 9.805, 10.948], [6.794, 3.807, 10.495], [5.131, 8.196, 5.823], [8.204, 8.277, 14.066], [7.151, 5.95, 7.97], [3.136, 3.356, 6.979], [3.527, 6.276, 12.73], [9.757, 3.975, 6.068], [2.495, 4.57, 14.525], [4.71, 3.02, 6.951], [4.27, 3.396, 10.85], [2.093, 4.083, 9.295], [0.182, 9.459, 6.03], [2.316, 7.725, 5.732], [6.136, 0.165, 7.699], [9.752, 8.157, 5.692], [8.655, 4.036, 7.256], [6.038, 0.501, 6.139], [9.956, 7.187, 15.529], [9.465, 2.635, 5.262], [2.637, 3.434, 10.717], [4.958, 1.707, 6.013], [1.26, 6.576, 5.313], [10.224, 6.617, 5.877], [3.39, 9.202, 10.438], [8.092, 0.984, 12.762], [5.579, 2.816, 10.032], [4.136, 8.908, 11.836], [5.891, 5.716, 6.981], [1.317, 1.88, 8.281], [0.708, 3.971, 6.785], [5.821, 10.436, 9.302], [6.172, 0.628, 18.385], [0.189, 0.71, 8.439], [9.818, 6.382, 7.449], [3.45, 8.421, 14.289], [0.458, 9.828, 7.606], [9.933, 0.17, 5.314], [6.061, 1.296, 10.262], [9.016, 1.282, 6.03], [2.117, 1.918, 10.902], [6.062, 6.858, 5.807], [10.441, 0.509, 9.994], [9.345, 1.273, 7.651], [4.539, 5.926, 7.873], [3.398, 7.749, 9.665], [2.402, 7.455, 7.342], [8.242, 5.304, 12.176], [9.585, 5.311, 5.139], [1.099, 0.684, 11.125], [1.987, 4.386, 11.843], [4.741, 8.423, 7.394], [5.724, 3.241, 14.364], [8.791, 8.37, 15.546], [5.104, 2.772, 8.495], [4.156, 7.759, 13.001], [5.697, 9.625, 5.316], [1.774, 3.389, 7.85], [5.625, 8.354, 17.093], [5.662, 4.224, 6.381], [4.293, 5.59, 17.467], [3.788, 7.325, 8.149], [6.632, 9.316, 10.075], [4.378, 4.558, 22.524], [7.878, 9.81, 22.542], [6.128, 1.894, 21.428], [7.878, 0.778, 21.15], [2.715, 7.497, 19.343], [6.054, 9.922, 19.468], [6.13, 8.516, 22.912], [4.379, 3.305, 20.94], [7.882, 8.56, 20.957], [5.946, 10.307, 14.503], [9.417, 2.711, 14.108], [6.126, 5.705, 22.957], [6.125, 0.459, 22.964], [3.187, 8.191, 16.912], [6.193, 7.375, 19.28], [2.471, 6.347, 17.666], [4.417, 8.721, 18.783], [6.249, 6.263, 17.259], [7.568, 0.15, 17.688], [4.378, 0.778, 21.142], [9.698, 6.286, 17.576], [0.893, 3.586, 18.809], [4.378, 9.812, 22.539], [0.878, 0.779, 21.143], [0.878, 4.559, 22.53], [7.988, 3.645, 18.674], [4.38, 8.558, 20.956], [4.628, 9.462, 15.667], [7.877, 4.558, 22.528], [0.8, 7.709, 17.57], [2.628, 0.462, 22.96], [8.362, 2.488, 17.066], [3.007, 0.196, 15.69], [2.522, 4.826, 19.107], [2.63, 7.148, 21.437], [9.625, 3.266, 22.903], [9.685, 2.114, 19.265], [3.845, 2.851, 17.106], [4.28, 3.824, 18.774], [1.055, 9.098, 18.958], [9.631, 8.518, 22.913], [7.834, 8.798, 18.884], [9.706, 4.701, 19.027], [5.724, 7.541, 13.151], [7.879, 6.033, 21.144], [9.627, 1.896, 21.432], [6.104, 5.934, 15.394], [9.63, 7.149, 21.438], [2.63, 5.707, 22.957], [2.865, 10.087, 18.972], [0.992, 10.409, 17.357], [9.633, 9.902, 18.983], [2.609, 2.248, 19.305], [2.629, 3.266, 22.895], [0.874, 3.306, 20.946], [9.629, 0.461, 22.964], [2.628, 1.895, 21.426], [7.878, 3.306, 20.942], [6.173, 2.066, 19.123], [9.628, 5.706, 22.958], [0.88, 6.031, 21.144], [8.039, 5.213, 17.241], [0.879, 8.557, 20.956], [9.65, 0.924, 17.564], [0.878, 9.813, 22.538], [6.129, 7.149, 21.436], [6.127, 3.264, 22.897], [2.728, 1.156, 17.498], [9.36, 7.348, 19.289], [4.87, 0.342, 17.436], [4.38, 6.031, 21.139], [2.628, 8.519, 22.91], [0.256, 0.976, 12.476], [8.109, 7.837, 17.009], [1.32, 8.988, 15.441], [0.278, 5.45, 11.456], [9.268, 3.004, 11.386], [6.172, 4.583, 18.733], [4.07, 3.663, 15.36], [1.015, 3.785, 15.58], [6.082, 5.193, 13.336], [0.903, 2.347, 17.184], [9.56, 6.529, 13.69], [6.944, 9.466, 12.423], [0.837, 6.269, 13.078], [0.888, 5.122, 17.138], [7.256, 1.828, 14.95], [9.434, 9.86, 15.863]]}, "structure_after_r2SCAN": {"cell_angstrom": [10.5, 10.5, 28.0], "elements": "Si O O O O O Si Si Si O O Si O O O O Si O Si O O Si Si O O O Si O O Si O O Si Si O Si O Si O O Si Si Si O O O O O Si O O O O O O O O O Si O O O Si O Si O Si O O O Si O Hf Hf Hf O O O O O O O O O O O O Hf Hf Hf O O Hf Hf Hf O Hf Hf O Hf Hf O O O O O Hf O O O Hf Hf O Hf O O O Hf O Hf O O O O O O O O Hf O O O O O O Hf Hf Hf O Hf O O O O O O La Li O O Li Li La O Li La O O La O", "tags": "1110001011101001010110000001010001111000110010010101001010110110100101012222112221122111111211222121212111221111211122122111122222122121222111221111111111111111", "positions_angstrom": [[8.4, 4.207, 10.906], [9.057, 5.041, 9.632], [4.177, 10.231, 9.469], [1.648, 9.165, 5.414], [3.771, 7.743, 5.036], [7.476, 1.032, 5.677], [9.503, 1.934, 12.626], [8.667, 5.42, 8.09], [2.279, 5.36, 13.122], [1.984, 9.77, 10.934], [6.866, 3.746, 10.484], [5.131, 8.196, 5.823], [8.363, 8.201, 13.935], [7.151, 5.95, 7.97], [3.136, 3.356, 6.979], [3.62, 6.214, 12.575], [9.757, 3.975, 6.068], [2.632, 4.568, 14.46], [4.71, 3.02, 6.951], [4.329, 3.382, 10.844], [2.124, 4.076, 9.289], [0.182, 9.459, 6.03], [2.316, 7.725, 5.732], [6.136, 0.165, 7.699], [9.752, 8.157, 5.692], [8.655, 4.036, 7.256], [6.038, 0.501, 6.139], [10.119, 7.127, 15.396], [9.465, 2.635, 5.262], [2.698, 3.399, 10.686], [4.958, 1.707, 6.013], [1.26, 6.576, 5.313], [10.224, 6.617, 5.877], [3.416, 9.186, 10.419], [8.222, 0.942, 12.655], [5.621, 2.785, 10.02], [4.191, 8.906, 11.795], [5.891, 5.716, 6.981], [1.317, 1.88, 8.281], [0.708, 3.971, 6.785], [5.821, 10.411, 9.282], [6.338, 0.554, 18.233], [0.189, 0.71, 8.439], [9.818, 6.382, 7.449], [3.668, 8.261, 14.216], [0.458, 9.828, 7.606], [9.933, 0.17, 5.314], [6.072, 1.258, 10.249], [9.016, 1.282, 6.03], [2.21, 1.87, 10.813], [6.062, 6.858, 5.807], [10.472, 0.478, 9.992], [9.345, 1.273, 7.651], [4.539, 5.926, 7.873], [3.403, 7.731, 9.662], [2.402, 7.455, 7.342], [8.382, 5.218, 12.145], [9.585, 5.311, 5.139], [1.168, 0.669, 11.086], [2.03, 4.299, 11.836], [4.741, 8.423, 7.394], [5.851, 3.154, 14.286], [8.958, 8.309, 15.41], [5.104, 2.772, 8.495], [4.302, 7.671, 12.857], [5.697, 9.625, 5.316], [1.774, 3.389, 7.85], [5.805, 8.296, 16.971], [5.662, 4.224, 6.381], [4.466, 5.525, 17.328], [3.788, 7.325, 8.149], [6.647, 9.266, 9.988], [4.555, 4.492, 22.365], [8.055, 9.744, 22.384], [6.305, 1.827, 21.269], [8.055, 0.712, 20.991], [2.886, 7.424, 19.195], [6.219, 9.858, 19.321], [6.307, 8.45, 22.753], [4.556, 3.238, 20.781], [8.059, 8.493, 20.798], [6.104, 10.193, 14.358], [9.489, 2.717, 14.015], [6.303, 5.639, 22.798], [6.302, 0.393, 22.805], [3.357, 8.141, 16.807], [6.374, 7.303, 19.129], [2.644, 6.257, 17.524], [4.58, 8.644, 18.648], [6.411, 6.198, 17.13], [7.736, 0.086, 17.535], [4.555, 0.711, 20.983], [9.866, 6.215, 17.429], [1.059, 3.516, 18.652], [4.555, 9.746, 22.38], [1.055, 0.712, 20.984], [1.055, 4.493, 22.371], [8.163, 3.58, 18.521], [4.558, 8.491, 20.797], [4.798, 9.384, 15.552], [8.054, 4.491, 22.369], [0.979, 7.626, 17.43], [2.805, 0.396, 22.801], [8.531, 2.418, 16.922], [3.168, 0.114, 15.533], [2.687, 4.762, 18.963], [2.807, 7.081, 21.278], [9.802, 3.2, 22.744], [9.867, 2.05, 19.11], [4.011, 2.786, 16.953], [4.445, 3.753, 18.62], [1.239, 9.024, 18.802], [9.808, 8.452, 22.754], [8.009, 8.739, 18.736], [9.875, 4.638, 18.874], [5.87, 7.421, 12.852], [8.056, 5.967, 20.985], [9.804, 1.83, 21.273], [6.25, 5.973, 15.245], [9.807, 7.083, 21.279], [2.807, 5.64, 22.798], [3.048, 10.027, 18.826], [1.17, 10.338, 17.216], [9.808, 9.834, 18.826], [2.785, 2.185, 19.143], [2.806, 3.2, 22.736], [1.051, 3.239, 20.787], [9.806, 0.395, 22.805], [2.805, 1.829, 21.267], [8.055, 3.24, 20.784], [6.341, 1.991, 18.97], [9.805, 5.64, 22.799], [1.057, 5.964, 20.985], [8.202, 5.151, 17.089], [1.056, 8.49, 20.797], [9.827, 0.852, 17.418], [1.055, 9.746, 22.38], [6.306, 7.082, 21.277], [6.304, 3.198, 22.738], [2.899, 1.084, 17.34], [9.535, 7.288, 19.133], [5.05, 0.294, 17.263], [4.557, 5.965, 20.98], [2.805, 8.452, 22.751], [0.38, 0.989, 12.453], [8.276, 7.781, 16.865], [1.501, 8.886, 15.322], [0.31, 5.325, 11.491], [9.386, 2.95, 11.283], [6.341, 4.506, 18.581], [4.167, 3.533, 15.196], [1.132, 3.724, 15.475], [6.21, 5.098, 13.243], [1.072, 2.277, 17.021], [9.666, 6.489, 13.601], [7.108, 9.392, 12.3], [0.957, 6.255, 13.008], [1.053, 5.045, 16.996], [7.374, 1.724, 14.865], [9.605, 9.794, 15.716]]}, "run_times": ["melt and quench of 2 cells with the learned potential PET-MAD, 64 runs (160 atoms): 3,018 to 5,734 s each on 4 vCPUs (AMD EPYC, Intel Xeon).", "r²SCAN relaxation, 128 runs (160 atoms): 147 to 932 s each on 16 vCPUs (AMD EPYC, Intel Xeon).", "HSE06 single point, 4 runs (160 atoms): 391 to 880 s each on 16 vCPUs (AMD EPYC, Intel Xeon)."]}